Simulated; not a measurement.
{"formula": "SmPS", "space_group": "Pnma", "property": "lattice thermal conductivity", "of": {"temperature_K": 600}, "method": {"name": "the phonons' Boltzmann equation with three-phonon, four-phonon and isotope scattering, and wave-like tunnelling between branches, on forces from r²SCAN", "program": "Our DFT code, phono3py 4.13 and FourPhonon 1.3, with our own scripts for the force constants", "known_error": "In our test of r²SCAN near 300 K on 44 crystals that are bonded in three dimensions, it lay typically 13% above single crystals' measured values and 50% above polycrystals', and one in ten was off by a factor of 2."}, "notes": ["The crystal is taken as perfectly ordered, and any mixing of its elements on one kind of site, as in a solid solution, would usually lower the conductivity, and greatly if their masses differ widely.", "The conductivity is a mean over directions, for the perfect lattice as it is at 0 K, whether or not that survives to this temperature.", "The force constants were fitted to the forces in 58 randomly displaced supercells, with Born charges found by perturbation theory in our DFT code with r²SCAN.", "The strongest bonds set the cubic forces' share, which says little of a loosely held atom.", "The carriers' medians are weighted by the heat that each mode carries, and that of the free path needn't be the product of the other two. These medians follow whichever modes still carry the heat, so more scattering can raise them.", "The carriers' speed along a direction is only its part that way, and the figures that name no direction are of the mean.", "Branches are counted from the lowest at each wavevector.", "The phonons' mesh has 243 wavevectors, and a listed mode's share of the heat is that of all its equivalent wavevectors together. The modes nearest Γ also stand for the longer waves that the mesh misses, so their shares, and those of the lowest frequencies, depend on the mesh.", "Tunnelling between branches is in the conductivity, and is left out of the shares of the heat and of the medians.", "The 4f levels of Sm, which scatter phonons and hold heat in a real crystal, are left out.", "An element's sites are numbered in the order in which the structure lists them.", "Wavevectors q are in the reciprocal axes of the conventional cell.", "Our tests of these vibrations against measurement had no crystal with a partly filled 4f shell in the core.", "The remaining notes are on the crystal's structure and ground state.", "Sm is calculated as trivalent, with its 4f electrons held in the core, so their moment and levels are left out. Its PAW file is pslibrary's, regenerated with an added f projector that was set by agreement with VASP.", "Sm's empty 4f level may really lie below the conduction band, and narrow the gap."], "caution": "The crystal's structure or ground state is in some doubt; see the notes after the results.", "structure": {"cell": {"a": 5.498, "b": 5.44, "c": 16.996}, "sites": [["Sm", "4c", 0.0151, 0.25, 0.1475], ["Sm", "4c", 0.4839, 0.25, 0.8623], ["P", "8d", 0.1988, 0.5424, 0.9972], ["S", "4c", 0.0112, 0.25, 0.3169], ["S", "4c", 0.4852, 0.25, 0.6892]], "relaxed_in": "r²SCAN", "starting_structure": "a calculated one from the Materials Project"}, "values": {"conductivity_W_per_m_K": 3.0, "conductivity_by_axis_W_per_m_K": {"a": 3.2, "b": 4.1, "c": 1.7}, "isotopically_pure_conductivity_W_per_m_K": 3.0, "conductivity_in_100_nm_grains_W_per_m_K": 2.4, "conductivity_by_axis_within_one_100_nm_grain_W_per_m_K": {"a": 2.5, "b": 3.3, "c": 1.2}, "frequency_below_which_heat_is_carried_in_100_nm_grains_cm-1": {"50%": 75, "90%": 157}, "percent_of_heat_by_the_lowest_three_branches_in_100_nm_grains": 39, "lattice_thermal_diffusivity_mm2_per_s": 1.6, "isochoric_heat_capacity_MJ_per_m3_K": 1.91, "heat_carriers": {"median_free_path_nm": 17, "median_speed_km_per_s": 2.6, "median_lifetime_ps": 6.2, "percent_of_heat_capacity_that_carries_half_the_heat": 1.7}, "heat_carriers_along_the_best_direction": {"median_speed_km_per_s": 1.9, "median_lifetime_ps": 5.5, "percent_of_heat_capacity_that_carries_half_the_heat": 1.5}, "heat_carriers_along_the_worst_direction": {"median_speed_km_per_s": 2.0, "median_lifetime_ps": 9.6, "percent_of_heat_capacity_that_carries_half_the_heat": 0.29}, "frequency_below_which_heat_is_carried_cm-1": {"50%": 65, "90%": 145}, "percent_of_heat_by_frequency_cm-1": {"0 to 25": 9, "25 to 50": 28, "50 to 75": 22, "75 to 100": 17, "100 to 125": 7, "125 to 150": 8, "150 to 175": 2, "175 to 200": 1, "200 to 225": 1, "225 to 250": 1, "over 250": 4}, "percent_of_heat_by_branch": {"1": 19, "2": 17, "3": 11, "4": 5, "5": 7, "6": 5, "7 to 72": 36}, "modes_that_carry_the_most_heat": [{"branch": 5, "at": "q = (1/9, 1/9, 1/3)", "equivalent_wavevectors": 8, "frequency_cm-1": 57, "speed_km_per_s": 4.5, "lifetime_ps": 9.6, "percent_of_heat": 2.7}, {"branch": 3, "at": "q = (1/9, 1/9, 0)", "equivalent_wavevectors": 4, "frequency_cm-1": 49, "speed_km_per_s": 4.9, "lifetime_ps": 13, "percent_of_heat": 2.4}, {"branch": 1, "at": "q = (1/9, 1/9, 1/3)", "equivalent_wavevectors": 8, "frequency_cm-1": 34, "speed_km_per_s": 2.9, "lifetime_ps": 17, "percent_of_heat": 2.0}, {"branch": 2, "at": "q = (1/9, 0, 0)", "equivalent_wavevectors": 2, "frequency_cm-1": 19, "speed_km_per_s": 2.8, "lifetime_ps": 53, "percent_of_heat": 1.9}, {"branch": 2, "at": "q = (0, 1/9, 0)", "equivalent_wavevectors": 2, "frequency_cm-1": 19, "speed_km_per_s": 2.8, "lifetime_ps": 49, "percent_of_heat": 1.9}, {"branch": 2, "at": "q = (0, 1/9, 1/3)", "equivalent_wavevectors": 4, "frequency_cm-1": 32, "speed_km_per_s": 3.3, "lifetime_ps": 21, "percent_of_heat": 1.8}, {"branch": 1, "at": "q = (1/9, 0, 1/3)", "equivalent_wavevectors": 4, "frequency_cm-1": 26, "speed_km_per_s": 2.7, "lifetime_ps": 26, "percent_of_heat": 1.5}, {"branch": 1, "at": "q = (1/9, 0, 0)", "equivalent_wavevectors": 2, "frequency_cm-1": 19, "speed_km_per_s": 2.7, "lifetime_ps": 44, "percent_of_heat": 1.5}], "heat_capacity_weighted_anharmonic_linewidth_percent_of_frequency": 2.1, "cubic_forces_at_classical_thermal_displacements_percent_of_harmonic": 24, "four_phonon_percent_of_heat_carrying_phonons_scattering": 8, "tunnelling_percent_of_conductivity": 7}, "ground_state": {"method": "r²SCAN", "program": "our DFT code", "energy_above_hull_meV_per_atom": 0, "magnetic_order_without_4f_moments": "none"}, "notes_on_the_results": {"notes": ["The conductivity would be 11% higher without four-phonon scattering, and 1% lower in the relaxation-time approximation.", "Our own correction for the longest sound waves, which phono3py's mesh samples poorly, gives 11% of the conductivity.", "The grains' walls are taken to scatter every phonon. The conductivity in grains includes 0.21 W/(m K) of tunnelling, which was calculated again with the walls' scattering added to the modes' widths. The values by axis within one grain include tunnelling.", "Tunnelling isn't calculated again for the mean values without four-phonon scattering and with one isotope of each element, but is held at 0.21 W/(m K).", "By the fitted force constants, the lowest optical mode at Γ is 45 cm⁻¹, moving the atoms mostly along b, with 83% of its kinetic energy on Sm (42% on Sm2 and 41% on Sm1) and 17% on S; and the lowest mode of the waves that double the cell, at q = (0, 0, 1/2), is 26 cm⁻¹, moving the atoms mostly along a, with 73% of its kinetic energy on Sm (37% on Sm2 and 36% on Sm1), 15% on S and 12% on P. Under 40 cm⁻¹ the fit can be off by tens of cm⁻¹, and can hide a weak instability. A mode can be low because its atoms are heavy, so these shares needn't show which atom is held most loosely.", "A separate calculation of its harmonic spectrum, by frozen waves, found no imaginary mode at its own wavevectors.", "The remaining notes are on the crystal's structure and ground state.", "Learned potentials relaxed some other structures of this formula and put them higher, and DFT didn't calculate them, so one may still be lower.", "At its size, the gap in r²SCAN is typically 20 to 40% too narrow, by our tests, and can be under half the real one."]}, "run_times": {"this_property": ["Drawing of randomly displaced supercells: 2 s on 4 vCPUs (AMD EPYC).", "Our DFT code, r²SCAN single point, 62 runs: from 13 s (72 atoms, 6 k-points) to 58 s (120 atoms, 2×2×2 k-mesh) on 16 vCPUs, summing to 25 min.", "Our DFT code, r²SCAN DFPT permittivity and Born charges with their ground state (24 atoms, 100 k-points, 400-point k-mesh for the field's response in a reduced basis): 11 min on 16 vCPUs (AMD EPYC).", "phono3py and FourPhonon, phonon Boltzmann transport with three-phonon scattering and randomly sampled four-phonon processes, after a fit of force constants to given forces (24 atoms, 243 three-phonon q-points): 6.2 min on 16 vCPUs (AMD EPYC).", "Together these used 11 vCPU-hours."]}}